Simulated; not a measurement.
{"formula": "Ba2YTaO6", "space_group": "C2/m", "property": "band gap", "method": {"name": "HSE06, without phonons or spin–orbit coupling, but for the values that name the coupling", "program": "dft"}, "notes": ["The change that spin–orbit coupling makes to the gap is from HSE06 made self-consistent with it.", "Coordinates of k are in the reciprocal axes of the conventional cell."], "structure": {"cell": {"a": 10.344, "b": 5.973, "c": 5.989, "beta": 125.33}, "sites": [["Ba", "4i", 0.2498, 0, 0.7489], ["Y", "2a", 0, 0, 0], ["Ta", "2d", 0, 0.5, 0.5], ["O", "4i", 0.2647, 0, 0.2299], ["O", "8j", 0.0178, 0.2641, 0.2829]], "relaxed_in": "r²SCAN", "starting_structure": "a guess, made by putting other elements into another crystal's structure, and relaxing or resizing it with learned potentials"}, "values": {"band_gap_eV": 5.08, "gap_type": "direct", "valence_top_at": "Γ", "conduction_bottom_at": "Γ", "least_direct_gap_eV": 5.08, "band_gap_with_spin_orbit_eV": 5.02, "least_direct_gap_with_spin_orbit_eV": 5.02}, "measured": ["Measured on Ba2YTaO6 (Fm-3m): band gap 4.6 eV (powder, diffuse reflectance)."], "ground_state": {"method": "r²SCAN", "program": "dft", "energy_above_hull_meV_per_atom": 0, "band_gap_eV": 4.09, "band_gap_with_spin_orbit_eV": 4.03, "magnetic_order": "none"}, "notes_on_the_results": {"notes": ["The valence bands are as high at a point near k = (0.38, 0, 0), to within 0.01 eV."], "on_the_method": {"known_error": "In our tests on 35 oxides of early transition metals to which it gave over 4 eV, HSE06's gap was always wider than the measured one, mostly an edge of absorption, by 1.0 eV on average."}}, "run_times": {"this_property": ["HSE06 single point with band energies, 2 runs (10 atoms): 9 s (3×3×3 k-mesh, bands at 1 k-point) and 14 s (48 k-points, bands at 5 k-points) on 16 vCPUs (AMD EPYC).", "HSE06+SOC single point with band energies (10 atoms, 3×3×3 k-mesh, bands at 1 k-point): 30 s on 16 vCPUs (AMD EPYC).", "Together these used 14 vCPU-minutes."]}}